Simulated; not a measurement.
{"formula": "WMoSe4", "space_group": "P-3m1", "property": "orbital make-up of the electronic states", "method": {"name": "r²SCAN+rVV10, with Löwdin's projections of the states", "program": "our DFT code", "known_error": "In our tests on 61 crystals, our DFT code and VASP agreed within 0.05 eV on a centre and 1 point on a share nine times in ten, but another choice of orbitals often changes a share by 10 to 60% of itself, and typically moves a centre by 0.1 eV, or by 0.3 for an early metal's d and 0.7 for a metal's p."}, "notes": ["Our DFT code projects the states on free atoms' orbitals, made orthogonal by Löwdin's method, and our own script averages over energy, so counts and shares are approximate.", "A shell's centre is the mean energy of the middle 80% of its filled states, over all its element's atoms, and its marks are the means around their 10% and 90% points. Its count includes its share of the bonds, so a formally empty shell has one too.", "Energies are from the valence-band top, and states are counted down to −17 eV. A shell may have gaps between its marks, so its centre is a mean and needn't be a level. Weight in a distant band can pull a mark far out, and the centre too.", "The shares of the highest filled and the lowest empty state are means over any states that are degenerate with them. Those within 0.3 eV can differ, since a flatter band nearby can outweigh that state.", "The rest of the states lies in shells that aren't named, such as most elements' outer s, or in no orbital, as between the atoms. Most metals' empty p shells aren't projected on, so their neighbours' counts and shares take in part of that weight.", "These states are calculated without spin–orbit coupling, which would split Se 4p and W 5d."], "caution": "The crystal's structure or ground state is in some doubt; see the notes after the results.", "structure": {"cell": {"a": 3.303, "c": 26.241}, "sites": [["W", "2d", "1/3", "2/3", 0.1252], ["Mo", "2d", "1/3", "2/3", 0.6247], ["Se", "2d", "1/3", "2/3", 0.3121], ["Se", "2d", "1/3", "2/3", 0.4384], ["Se", "2d", "1/3", "2/3", 0.8113], ["Se", "2d", "1/3", "2/3", 0.9382]], "relaxed_in": "r²SCAN+rVV10", "starting_structure": "a calculated one from the Alexandria database"}, "values": {"filled_shells": {"W 5d": {"electrons_per_atom": 5.0, "centre_eV": -3.17, "lower_mark_eV": null, "upper_mark_eV": -0.9}, "Mo 4d": {"electrons_per_atom": 5.2, "centre_eV": -3.07, "lower_mark_eV": null, "upper_mark_eV": -1.0}, "Se 4p": {"electrons_per_atom": 4.2, "centre_eV": -3.66, "lower_mark_eV": -6.0, "upper_mark_eV": -1.5}}, "shares_within_0.3_eV_of_the_valence_band_top_percent": {"W 5d": 45, "Se 4p": 29, "Mo 4d": 20, "the rest": 7}, "shares_within_0.3_eV_of_the_conduction_band_bottom_percent": {"Mo 4d": 58, "Se 4p": 29, "W 5d": 7, "the rest": 6}, "shares_of_the_highest_filled_state_percent": {"W 5d": 48, "Se 4p": 27, "Mo 4d": 17, "the rest": 8}, "shares_of_the_lowest_empty_state_percent": {"Mo 4d": 46, "Se 4p": 34, "W 5d": 13, "the rest": 7}}, "ground_state": {"method": "r²SCAN+rVV10", "program": "our DFT code", "energy_above_hull_meV_per_atom": 1, "magnetic_order": "none"}, "notes_on_the_results": {"notes": ["Part of W 5d lies far down, among the s bands, which pull its lower mark down to −8.2 eV, so that isn't given as a value.", "Part of Mo 4d lies far down, among the s bands, which pull its lower mark down to −7.6 eV, so that isn't given as a value.", "The remaining notes are on the crystal's structure and ground state.", "At its size, the gap in r²SCAN+rVV10 is typically 20 to 40% too narrow, by our tests, and can be under half the real one."]}, "run_times": {"this_property": ["Our DFT code, r²SCAN+rVV10 single point with density of states (12 atoms, 243 k-points, 1,083-point k-mesh for the density of states): 21 s on 16 vCPUs (AMD EPYC)."]}}